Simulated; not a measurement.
{"formula": "AgCd2AlTe4", "space_group": "I-42m", "property": "point defect", "of": {"defect": "Li on Cd's site"}, "method": {"name": "HSE06 supercell at one k-point, with the atoms held where r²SCAN+rVV10 left them after a search in PBEsol, and corrected for its size", "program": "VASP 6.6.1, with our DFT code for the band gap and the permittivities, and pydefect 0.10.1 for the correction", "known_error": "Only two deep acceptors' levels were checked, which were 0.06 and 0.13 eV deeper than measured."}, "notes": ["Charges from +1 to −1 were calculated, in a supercell of 48 atoms whose images lie 11.9 Å apart. There, at one mean-value k-point, away from Γ, VASP relaxed seven defect structures with PBEsol, and then, with r²SCAN+rVV10, the best at each charge that the defect held. A relaxation stops, often at its first step in the second functional, once it is predicted to gain under 4 meV more in the first or 8 meV in the second, and that gain is counted. One that runs out of steps may have up to 50 meV left. The size correction (after Kumagai and Oba) uses a static permittivity of 9.9 to 10.2 by axis.", "Only the nearest neighbours are listed, so longer bonds may be left out.", "The remaining notes are on the crystal's structure and ground state.", "r²SCAN+rVV10 puts Cu's and Ag's filled d levels too high, so such a compound's gap is typically 0.6 to 1.1 eV too narrow, and can close.", "With spin–orbit coupling a gap in r²SCAN+rVV10 is usually too narrow, so it needn't be nearer the real one than the gap without."], "caution": "Some of these results are doubtful; see the notes after them.", "structure": {"cell": {"a": 6.43, "c": 12.526}, "sites": [["Ag", "2a", 0, 0, 0], ["Cd", "4d", 0, 0.5, 0.25], ["Al", "2b", 0, 0, 0.5], ["Te", "8i", 0.2391, 0.2391, 0.3825]], "relaxed_in": "r²SCAN+rVV10", "starting_structure": "a calculated one, made by putting other elements into a structure from the Materials Project or the Crystallography Open Database and relaxing it with the learned potential PET-OMat"}, "values": {"host_band_gap_eV": 1.82, "stable_charges": [0, -1], "transition_levels": [{"charges": "0/-1", "above_valence_band_eV": null, "below_conduction_band_eV": null}]}, "ground_state": {"method": "r²SCAN+rVV10", "program": "our DFT code", "energy_above_hull_meV_per_atom": 1, "magnetic_order": "none"}, "notes_on_the_results": {"notes": ["VASP then ran HSE06 on two of the defect's structures and on the perfect cell, with the atoms held. Those are the states that were stable in r²SCAN or might become so, and the hybrid hasn't tested any other charge. The valence-band top is the perfect cell's highest level, moved by r²SCAN's step from its k-point to the true top, and the gap of 1.8 eV is HSE06's by our DFT code. These values leave out spin–orbit coupling, which narrows the ground state's gap by 0.20 eV.", "A carrier is widely spread in the hybrid. In so small a cell its exchange with itself and the size correction then make its level too deep, so that isn't settled. In our tests such acceptors came out 0.15 to 0.35 eV deeper than measured.", "As the Fermi level rises through the gap, the defect's charge goes from 0 to −1. (0/−1) isn't settled, and came out 0.07 eV above the valence-band top and 1.76 eV below the conduction-band bottom. No positive state was found to be stable in the gap.", "Counting from the valence-band top, the study from r²SCAN+rVV10's energies, in the same gap, has (0/−1) shallow, about 0.056 eV from the valence-band top by a hydrogen-like model.", "At a charge of −1, it has 4 Te at 2.73 Å, where Cd had 4 Te at 2.82 Å. At a charge of 0, with one unpaired electron, it has 4 Te at 2.72 to 2.75 Å, where Cd had 4 Te at 2.82 Å.", "At a charge of 0 a carrier has a wide orbital, which in so small a cell gains up to 0.08 eV too much by exchange with itself, so it may be bound that much less."]}, "run_times": {"this_property": ["Our DFT code, r²SCAN single point, 2 runs (8 atoms): 5 s (32 k-points) and 8 s (147 k-points) on 4 vCPUs.", "Our DFT code, r²SCAN single point with band energies, 3 runs (8 atoms): from 6 s (32 k-points, bands at 3 k-points) to 9 s (75 k-points, bands at 4 k-points) on 4 vCPUs, summing to 24 s.", "Our DFT code, HSE06 single point with band energies (8 atoms, 75 k-points, bands at 1 k-point): 62 s on 16 vCPUs (AMD EPYC).", "Our DFT code, r²SCAN DFPT Γ-point phonons, permittivity and Born charges with their ground state (8 atoms, 5×5×5 k-mesh, further k-points of its own for the field's response): 63 s on 16 vCPUs (AMD EPYC).", "pydefect, finite-size charge corrections, 7 runs: 2 to 3 s each on 4 vCPUs, summing to 16 s.", "Its runs, timed or not, include those on the perfect crystal, and the semilocal search for the defect's structures."]}}